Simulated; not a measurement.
{"material": "amorphous As₂₂Ge₁₄Se₆₄", "nominal_atomic_percent": {"As": 22.0, "Ge": 14.0, "Se": 64.0}, "how_its_cells_were_made": "A learned potential (a NEP) cooled 6 melts of about 100 atoms (starting temperature 1200 K) at 0.7 K/ps, under 0.3 GPa, and another, PET-MAD, annealed them. VASP, in r²SCAN+rVV10 without spin, then relaxed each glass's atoms and volume at 0 K. The melts were cooled under a load, which was chosen to bring six trial glasses near their measured densities. So fast a quench leaves more disorder than a real glass has, and the composition may really crystallise or unmix.", "cell": "Number 2 of 6. One cell's values scatter about the glass's.", "atoms_in_the_cell": {"As": 22, "Ge": 14, "Se": 64}, "structure": {"method": "A learned potential's quench, last relaxed in r²SCAN+rVV10 by our DFT code.", "cubic_cell_side_angstrom": 14.448, "positions_angstrom": {"As": [[2.44, 2.04, 5.0], [6.4, 7.64, 2.31], [8.36, 10.31, 3.65], [7.46, 8.47, 6.82], [0.85, 7.62, 6.44], [4.02, 9.75, 0.44], [4.52, 7.49, 12.14], [13.57, 2.47, 10.11], [9.63, 6.66, 12.66], [13.36, 11.6, 9.96], [4.72, 2.58, 2.22], [7.28, 4.02, 3.76], [11.42, 9.5, 11.92], [9.44, 0.71, 7.13], [10.25, 12.88, 4.49], [3.38, 7.47, 8.8], [5.04, 1.42, 8.43], [1.02, 11.0, 13.23], [9.7, 13.91, 12.72], [10.11, 6.71, 5.6], [10.88, 3.55, 9.19], [13.91, 10.91, 2.48]], "Ge": [[3.11, 13.9, 13.92], [0.61, 0.92, 7.91], [5.47, 4.71, 9.86], [3.92, 11.16, 7.38], [12.8, 7.9, 4.11], [12.32, 5.21, 11.57], [6.75, 0.63, 13.4], [13.95, 13.9, 0.69], [14.4, 2.53, 2.62], [7.44, 4.1, 7.5], [11.76, 11.2, 13.69], [0.44, 11.86, 7.11], [3.95, 2.17, 11.77], [0.66, 5.38, 3.64]], "Se": [[4.33, 0.25, 10.38], [2.98, 12.18, 12.29], [6.61, 6.14, 0.43], [7.09, 2.08, 2.34], [9.84, 8.85, 6.7], [14.26, 3.13, 7.83], [10.24, 0.85, 4.0], [6.28, 13.96, 7.45], [13.33, 10.27, 7.93], [12.81, 10.25, 4.55], [2.16, 12.0, 8.73], [11.28, 1.7, 5.91], [9.74, 12.19, 14.41], [7.71, 6.53, 5.34], [7.5, 13.66, 11.67], [0.83, 0.76, 10.26], [5.91, 2.79, 12.92], [4.03, 7.78, 1.83], [5.83, 11.98, 8.61], [13.09, 4.14, 3.78], [12.74, 13.01, 2.5], [6.99, 2.78, 9.58], [4.93, 4.55, 3.67], [3.63, 12.01, 5.18], [11.9, 6.48, 13.52], [8.85, 1.11, 14.31], [10.03, 12.8, 6.87], [2.68, 0.47, 6.83], [0.96, 7.12, 8.77], [5.27, 13.98, 0.52], [13.01, 6.78, 6.21], [1.44, 11.12, 5.05], [0.2, 7.5, 2.67], [5.36, 5.29, 7.56], [0.13, 9.9, 11.26], [7.44, 2.56, 5.7], [14.43, 4.06, 11.7], [8.92, 5.77, 0.35], [2.26, 1.59, 13.31], [12.06, 6.28, 9.54], [1.79, 3.99, 2.07], [10.67, 7.31, 3.28], [6.5, 6.49, 11.07], [3.27, 4.1, 10.56], [13.14, 13.15, 13.02], [9.27, 5.29, 8.43], [2.01, 8.86, 13.91], [3.9, 8.81, 6.87], [1.75, 13.35, 1.33], [10.97, 11.31, 10.38], [6.54, 9.97, 5.19], [8.05, 12.7, 3.5], [4.24, 0.91, 3.9], [0.51, 0.84, 4.14], [13.38, 1.74, 0.62], [13.5, 13.78, 7.09], [7.25, 9.77, 1.53], [1.96, 5.59, 5.6], [10.58, 3.55, 11.57], [9.25, 9.07, 12.84], [3.8, 9.09, 10.48], [5.69, 9.29, 13.18], [12.67, 9.67, 0.81], [10.06, 1.14, 9.39]]}}, "density": {"method": "The volume that VASP's r²SCAN+rVV10 gave after the learned potential's quench.", "known_error": "It was about 4% under the measured density in 32 chalcogenide glasses and films.", "g_per_cm3": 4.25}, "thermal_conductivity": {"method": "Calculated by the harmonic theory of Allen and Feldman, in r²SCAN+rVV10 without spin, by our plane-wave PAW DFT code. That relaxed the cell's atoms again at its volume, to 0.003 eV/Å, and found its force constants by perturbation theory, at 300 eV and Γ. They were interpolated to 4×4×4 wavevectors, with the long-ranged forces of the Born charges. A mode's diffusivity sums its couplings to the others by the heat flux, and we gave that sum's delta function a Gaussian's standard deviation of 0.39 meV, which is four spacings of the lower half of the modes. The modes have Bose–Einstein statistics, and the structure is frozen at every temperature. Anharmonicity, the long free paths of sound waves, any electrons' heat and a film's interfaces are left out.", "known_error": "It usually reads low, and it failed its check on changes. For about 35 chalcogenide glasses and films at room temperature, it gave a median of about 0.75 of the measured value, and 0.6 to 1.15 for eight in ten. Most bulk selenides read about 0.7, as did Ge₂Sb₂Te₅, the best-measured film, while one laboratory's films and two Te-rich glasses mostly read high. It followed the changes among bulk Ge–Ga–Se glasses, but among like tellurides it did worse than assuming none. Other temperatures are unchecked, and many such glasses soften or crystallise below 600 K.", "at_300_k_w_per_m_k": 0.149, "along_x_y_and_z_at_300_k_w_per_m_k": [0.155, 0.158, 0.135], "by_temperature_w_per_m_k": {"100 K": 0.131, "150 K": 0.141, "200 K": 0.146, "250 K": 0.148, "300 K": 0.149, "400 K": 0.151, "500 K": 0.152, "600 K": 0.152}}, "dielectric_response": {"method": "Perturbation theory in r²SCAN+rVV10 by our DFT code, on one shifted k-point, with the ions' part from the harmonic modes at Γ. One soft mode can dominate that part in a cell.", "known_error": "These weren't checked against measurements, and defect levels in a quenched cell's gap can inflate them. In 99 chalcogenide cells the electronic constant was a median 6% above that of a method in VASP, and the static one 9%.", "electronic_dielectric_constant": 7.15, "static_dielectric_constant": 11.0, "mean_born_charges_e": {"As": 1.77, "Ge": 2.46, "Se": -1.15}}, "run_times": ["r²SCAN+rVV10 relaxation, perturbation theory with a field and Allen–Feldman sums in our DFT code (100 atoms): 1,047 s on 16 vCPUs (AMD EPYC)."]}